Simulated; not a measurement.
{"property": "hyperfine couplings of a paramagnetic defect, as ESR and ENDOR would see them", "host": "rutile TiO₂", "formula": "TiO2", "defect": "vanadium (V, which isn't a vacancy) on a site of Ti", "symbol": "V_Ti", "charge": -1, "spin_S": "1", "method": "Every coupling is calculated by DFT, and not measured, in the plane-wave PAW program VASP 6.6.1 (a patched build), with the tensors as in Szász, Hornos, Marsman and Gali (Phys. Rev. B 88, 075202). Each is under its method's name: the screened hybrid HSE06; DD-PBE0, an unscreened hybrid with a share of 1/ε∞ = 0.143 of exact exchange (with ε∞ from r²SCAN in our DFT code); the meta-GGA r²SCAN; or the GGA PBEsol. With less exact exchange a trapped carrier tends to spread further. The cell has 144 sites, on r²SCAN's lattice from our DFT code, with the Γ point alone, a cutoff of 400 eV and the PAW files O, Ti_sv and V_pv. The starting structure and the spin came from an earlier search over sites, shapes and spins, in r²SCAN and HSE06 in our DFT code. HSE06 relaxed it at that spin, aiming at forces under 0.05 eV/Å. Each method was then made self-consistent at that one structure and spin, from HSE06's orbitals. The contact term includes VASP's perturbative term for the core's polarisation at O, Ti and V, which VASP finds with a GGA's potential in every method. No zero-field splitting is given, since this method can't give one for spins on heavier atoms or on separate anions. The calculation is scalar-relativistic, with no spin–orbit coupling, and so has no g shift and no orbital term. It has no vibrations either. Nuclear spins, moments and abundances are from EasySpin's table, after Stone (IAEA INDC(NDS)-0658 and 0650). For V the quadrupole moment is from Stone's later table (INDC(NDS)-0833).", "lab_check": "For transition-metal guests' own nuclei, the method missed its check against 28 measured couplings: HSE06's median error in a coupling's size was 39%, with 8 within 30%. DD-PBE0's was 39%, r²SCAN's 51% and PBEsol's 48%. Even the 16 d³ and d⁵ ions of V to Fe, which have little orbital moment, were all too small in size in HSE06, by 30 to 57%. The 5 d⁷ and d⁸ ions of Co, Ni and Cu, whose orbital term is left out, were all too large, by 15 to 216%. For nuclei other than transition-metal guests' own, the method passed its check against 73 measured couplings of 45 centres: HSE06's median error in a coupling's size was 7%, with 65 within 30%. DD-PBE0's was 7%, r²SCAN's 10% and PBEsol's 19%. HSE06's median error in 16 measured quadrupole couplings' sizes was 8%, and 58 of 71 centres had the point group of their source's model. Signs weren't checked, and many of the measured values were read from abstracts or from others' tables. Another 8 measured centres have no finished calculation.", "known_error": "In tests in HSE06 on a few centres, the largest coupling of the atom with the most spin changed by up to 7% in a cell twice as large (5 centres, in SiC, AlN, Si₃N₄ and HfO₂), by up to 3% with a higher cutoff and finer grids (9 centres), and by under 1% when relaxed further (10). In the first two of those tests, weaker couplings changed by up to 11% and 6%. All of those were at the Γ point. For five more centres in smaller cells of InGaZnO₄, In₂O₃ and ZnO, three of them at a mean-value point, the higher cutoff and finer grids changed none by over 4%. In narrower gaps the spin reaches further, and the errors are larger: for Se⁺ in Si, in PBEsol, 512 sites on a mesh changed the nearest Si's coupling by about 20%, and a weaker one by over a factor of two. Each PAW file was tested on a few small radicals or free ions, against all-electron X2C in PySCF in the same functional, with the coupling's operator by our own code. Each isotope below has VASP's error in a for the worst test with s-like spin, and for the worst with pure p or d spin, whose a comes from polarisation alone, where there was such a test. Those errors are percentages of the all-electron HSE06 value, and a positive one lies on the side away from zero. With p or d spin, much of r²SCAN's and PBEsol's difference from HSE06 in a is this error in the core's treatment, so b and the atoms' spins compare the functionals more fairly. The field gradients weren't tested in that way. Quadrupole couplings of B, Zn, Ga, Ge and In may be somewhat off. Searching 47 defects again, with three times the random moves, found a state that was over 0.1 eV lower at 5 of their 154 stable charges (3%), all in oxides.", "definitions": "Couplings are for H = S·A·I, with the state's whole spin S, and include the sign of the isotope's magnetic moment. The isotropic part a is the contact term. The axial part b is half of the dipolar principal value of largest size, so an axial tensor has a + 2b along its axis and a − b across it. At g = 2, 28.0 MHz splits a line by 1 mT. Vzz is the electric field gradient's principal value of largest size, and η is |Vxx − Vyy|/|Vzz|. In the methods other than HSE06, b and Vzz are from the principal values whose axes lie nearest to HSE06's. An atom's spin is the net spin, in electrons, of all the space that is nearer to it than to any other atom, so a vacancy's is shared among its neighbours. The parts by angular momentum are those within its PAW sphere, which misses much of a diffuse orbital and can take in some of a neighbour's. Places are in Å from the defect's middle. They and the axes are in the Cartesian frame of the primitive cell below. A small v is a vacancy.", "notes": ["Spin lies in the d shell of V. Except in high-spin d⁵ and octahedral d³, the missing orbital term can change its couplings by up to a factor of three, or even their sign."], "structure_in_HSE06": {"in_words": "One V lies on a 6-fold site of Ti, with 6 O at 2.00 to 2.01 Å.", "atoms_as_element_x_y_z_spin": ["V 0.00 0.00 0.00 1.80", "O 1.41 1.42 0.00 0.01", "O -1.42 -1.41 0.00 0.01", "O 0.91 -0.92 1.54 0.02", "O 0.92 -0.92 -1.54 0.02", "O -0.92 0.92 -1.54 0.02", "O -0.92 0.92 1.54 0.02"]}, "spin_on_all_atoms_by_element": {"HSE06": {"O": 0.09, "Ti": 0.11, "V": 1.8}, "DD-PBE0": {"O": 0.08, "Ti": 0.17, "V": 1.75}, "r²SCAN": {"O": 0.06, "Ti": 0.23, "V": 1.71}, "PBEsol": {"O": 0.06, "Ti": 0.38, "V": 1.56}}, "isotopes": {"⁵¹V": {"I": "7/2", "γ/2π_MHz/T": 11.213, "Q_barn": -0.052, "natural_abundance_percent": 99.75, "tests_on_radicals": {"with pure d spin": {"all_electron_a_in_HSE06_MHz": -278, "VASP's_error_percent": {"HSE06": 1, "PBEsol": 5}}}}, "¹⁷O": {"I": "5/2", "γ/2π_MHz/T": -5.774, "Q_barn": -0.0256, "natural_abundance_percent": 0.038, "tests_on_radicals": {"with s-like spin": {"all_electron_a_in_HSE06_MHz": -275, "VASP's_error_percent": {"HSE06": 3, "r²SCAN": 15, "PBEsol": 6}}, "with pure p spin": {"all_electron_a_in_HSE06_MHz": -58.8, "VASP's_error_percent": {"HSE06": 5, "r²SCAN": 69, "PBEsol": 19}}, "VASP's_error_in_b_in_HSE06_percent": 2}}, "⁴⁷Ti": {"I": "5/2", "γ/2π_MHz/T": -2.404, "Q_barn": 0.302, "natural_abundance_percent": 7.44, "tests_on_radicals": {"with pure d spin": {"all_electron_a_in_HSE06_MHz": 54.8, "VASP's_error_percent": {"HSE06": 21, "r²SCAN": -7}}, "with s-like spin": {"all_electron_a_in_HSE06_MHz": -40.1, "VASP's_error_percent": {"HSE06": -18, "r²SCAN": 28, "PBEsol": -20}}, "VASP's_error_in_b_in_HSE06_percent": 6}}}, "about_the_shells": "No symmetry was imposed on the runs. The approximate point group has those of the crystal's operations that keep the nearby atoms within 0.07 Å (0.2 Å in a flexible network, if its bonds match), and the main spins and their couplings within 15%, in HSE06 or on a mesh if one was run. Spins and tensors are averaged over it, since the supercell and its k-point often have less symmetry than the defect. Where they split like nuclei by more than that, the group found is too low. A shell is the nuclei of one element that lie about as far from the defect's middle and whose principal values match within about 5% of the largest, by symmetry or by chance. Its values are their mean, and its place, neighbours and axis are those of one of them. Only the defect's own atoms, those with the most spin and the most strongly coupled are given, and none that lies nearly as close to the defect's image in the next cell. The values are for one frozen structure, whose spin can be gathered on fewer atoms than ESR finds. A real centre that hops or tunnels between like distortions shows their average, and one on another of the host's sites may differ.", "approximate_point_group": "D2h", "shells": [{"nucleus": "⁵¹V", "count": 1, "role": "the defect's own and the one with the most spin in HSE06", "place_Å": "0.00 0.00 0.00", "neighbours": "6 O at 2.00 to 2.01 Å", "spin_on_each_atom": {"HSE06": 1.805, "DD-PBE0": 1.75, "r²SCAN": 1.71, "PBEsol": 1.557}, "spin_in_its_sphere_in_HSE06": {"s": 0.011, "p": 0.013, "d": 1.779}, "isotropic_a_MHz": {"HSE06": -122, "DD-PBE0": -112, "PBEsol": -87.9}, "core's_part_of_a_in_HSE06_MHz": -233, "axial_b_MHz": {"HSE06": 30.8, "DD-PBE0": 29.4, "r²SCAN": 26.3, "PBEsol": 25.3}, "principal_values_in_HSE06_MHz": [-161, -145, -60.5], "axis_of_b_in_HSE06": "0.00 0.00 1.00", "quadrupole_coupling_eQVzz/h_MHz": {"HSE06": 9.38, "DD-PBE0": 8.82, "r²SCAN": 8.05, "PBEsol": 7.26}, "η_in_HSE06": 0.09}, {"nucleus": "¹⁷O", "count": 2, "place_Å": "-1.42 -1.41 0.00", "from_the_nearest_atom_with_the_most_spin_Å": 2.0, "neighbours": "2 Ti at 1.91 to 1.93 Å and 1 V at 2.00 Å", "spin_on_each_atom": {"HSE06": 0.005, "DD-PBE0": 0.005, "r²SCAN": 0.002, "PBEsol": 0.003}, "spin_in_its_sphere_in_HSE06": {"s": -0.001, "p": -0.01}, "isotropic_a_MHz": {"HSE06": 3.1, "DD-PBE0": 2.8, "r²SCAN": 1.91, "PBEsol": 3.01}, "core's_part_of_a_in_HSE06_MHz": -0.73, "axial_b_MHz": {"HSE06": 1.02, "DD-PBE0": 1.07, "r²SCAN": 1.16, "PBEsol": 1.19}, "principal_values_in_HSE06_MHz": [5.13, 2.78, 1.38], "axis_of_b_in_HSE06": "0.71 -0.71 0.00", "quadrupole_coupling_eQVzz/h_MHz": {"HSE06": -1.53, "DD-PBE0": -1.5, "r²SCAN": -1.42, "PBEsol": -1.48}, "η_in_HSE06": 0.71}, {"nucleus": "¹⁷O", "count": 4, "place_Å": "-0.92 0.92 1.54", "from_the_nearest_atom_with_the_most_spin_Å": 2.01, "neighbours": "2 Ti at 1.89 to 1.92 Å and 1 V at 2.01 Å", "spin_on_each_atom": {"HSE06": 0.019, "DD-PBE0": 0.018, "r²SCAN": 0.015, "PBEsol": 0.015}, "spin_in_its_sphere_in_HSE06": {"s": -0.001, "p": -0.003}, "isotropic_a_MHz": {"HSE06": 3.22, "DD-PBE0": 3.12, "r²SCAN": 1.72, "PBEsol": 3.42}, "core's_part_of_a_in_HSE06_MHz": -0.11, "axial_b_MHz": {"HSE06": -0.94, "DD-PBE0": -1.05, "r²SCAN": -1.03, "PBEsol": -1.29}, "principal_values_in_HSE06_MHz": [4.95, 3.38, 1.34], "quadrupole_coupling_eQVzz/h_MHz": {"HSE06": 1.67, "DD-PBE0": 1.45, "r²SCAN": 1.36, "PBEsol": 1.09}, "η_in_HSE06": 0.85}, {"nucleus": "⁴⁷Ti", "count": 2, "place_Å": "-0.01 0.00 2.92", "from_the_nearest_atom_with_the_most_spin_Å": 2.92, "neighbours": "6 O at 1.89 to 2.00 Å", "spin_on_each_atom": {"HSE06": 0.015, "DD-PBE0": 0.023, "r²SCAN": 0.03, "PBEsol": 0.045}, "spin_in_its_sphere_in_HSE06": {"s": 0.001, "d": 0.014}, "isotropic_a_MHz": {"HSE06": -1.25, "DD-PBE0": -1.1, "r²SCAN": -1.29, "PBEsol": -0.76}, "core's_part_of_a_in_HSE06_MHz": 0.42, "axial_b_MHz": {"HSE06": -0.07, "DD-PBE0": -0.04, "r²SCAN": -0.02, "PBEsol": 0.0}, "principal_values_in_HSE06_MHz": [-1.39, -1.2, -1.15], "axis_of_b_in_HSE06": "0.00 0.00 1.00", "quadrupole_coupling_eQVzz/h_MHz": {"HSE06": 18.6, "DD-PBE0": 18.4, "r²SCAN": 18.4, "PBEsol": 18.4}, "η_in_HSE06": 0.71}, {"nucleus": "⁴⁷Ti", "count": 4, "place_Å": "-2.28 2.28 1.47", "from_the_nearest_atom_with_the_most_spin_Å": 3.54, "neighbours": "6 O at 1.92 to 2.02 Å", "spin_on_each_atom": {"HSE06": 0.012, "DD-PBE0": 0.019, "r²SCAN": 0.024, "PBEsol": 0.04}, "spin_in_its_sphere_in_HSE06": {"s": 0.001, "p": 0.001, "d": 0.012}, "isotropic_a_MHz": {"HSE06": -0.7, "DD-PBE0": -0.7, "r²SCAN": -0.93, "PBEsol": -0.52}, "core's_part_of_a_in_HSE06_MHz": 0.37, "axial_b_MHz": {"HSE06": -0.19, "DD-PBE0": -0.22, "r²SCAN": -0.24, "PBEsol": -0.32}, "principal_values_in_HSE06_MHz": [-1.08, -0.6, -0.43], "axis_of_b_in_HSE06": "0.69 -0.69 -0.22", "quadrupole_coupling_eQVzz/h_MHz": {"HSE06": -14.4, "DD-PBE0": -13.5, "r²SCAN": -13.3, "PBEsol": -10.9}, "η_in_HSE06": 0.27}, {"nucleus": "⁴⁷Ti", "count": 4, "place_Å": "-2.29 -2.30 1.47", "from_the_nearest_atom_with_the_most_spin_Å": 3.57, "neighbours": "6 O at 1.93 to 2.00 Å", "spin_on_each_atom": {"HSE06": 0.005, "DD-PBE0": 0.006, "r²SCAN": 0.008, "PBEsol": 0.009}, "spin_in_its_sphere_in_HSE06": {"d": 0.005}, "isotropic_a_MHz": {"HSE06": -0.44, "DD-PBE0": -0.42, "r²SCAN": -0.49, "PBEsol": -0.35}, "core's_part_of_a_in_HSE06_MHz": 0.16, "axial_b_MHz": {"HSE06": -0.16, "DD-PBE0": -0.17, "r²SCAN": -0.18, "PBEsol": -0.2}, "principal_values_in_HSE06_MHz": [-0.77, -0.28, -0.28], "axis_of_b_in_HSE06": "0.61 0.61 -0.50", "quadrupole_coupling_eQVzz/h_MHz": {"HSE06": -20.5, "DD-PBE0": -19.5, "r²SCAN": -19.3, "PBEsol": -17.1}, "η_in_HSE06": 0.5}], "agreement_between_methods": {"about": "Each is against HSE06. The overlap is 1 − Σ|s − s′|/Σ(|s| + |s′|) over all atoms, and is 1 where their spins are the same. The counts and the mean are over the shells above that have a principal value of 5 MHz or more in HSE06, and the mean is of the changes' sizes, in the principal value whose axis lies nearest to that of HSE06's largest.", "DD-PBE0": {"overlap_of_the_atoms'_spins": 0.97, "shells_with_the_same_sign_of_a": "2 of 2", "same_strongest_shell": true, "mean_change_in_the_largest_principal_value_percent": 6}, "r²SCAN": {"overlap_of_the_atoms'_spins": 0.94, "shells_with_the_same_sign_of_a": "2 of 2", "same_strongest_shell": true, "mean_change_in_the_largest_principal_value_percent": 21}, "PBEsol": {"overlap_of_the_atoms'_spins": 0.86, "shells_with_the_same_sign_of_a": "2 of 2", "same_strongest_shell": true, "mean_change_in_the_largest_principal_value_percent": 16}}, "host_crystal": {"space_group": "P4_2/mnm", "primitive_cell_Å": ["0.0000 0.0000 2.9532", "4.5962 0.0000 0.0000", "0.0000 4.5962 0.0000"], "supercell_matrix": [[3, 0, 2], [-3, 2, 0], [-3, 0, 2]], "nearest_image_Å": 12.8}, "run_times": ["a rough start in PBEsol or PBEsol+U, an HSE06 relaxation, and the couplings in HSE06 and then in the three other methods, in VASP (144 atoms): 8,111 s on 16 vCPUs (AMD EPYC)."]}